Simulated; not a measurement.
{"property": "segregation of a dopant, solute or vacancy to a planar fault", "host": "Zr", "host_structure": "hcp", "fault": "I2 stacking fault on (0 0 0 1)", "guest": "Mn on a site of Zr", "series": ["Guests on sites of Zr at the I2 stacking fault on (0 0 0 1) in hcp Zr"], "definition": "A segregation energy is that of the cell with the guest at a site, less that with it at the reference, 11.6 Å from the fault's middle. A negative one means that the fault binds the guest.", "method": "r²SCAN, with plane waves and PAW, in a fixed periodic cell of 120 sites, in which the faults lie 26 Å apart and the guest 11.2 Å from its images. The learned potential PET-MAD, which knows no charge, relaxed 12 starts, with the guest or its neighbours pushed off each site. r²SCAN relaxed every atom, from each ideal site and from a form off it, keeping each start's symmetry. The plane waves faded out smoothly about a cutoff of 480 eV, with Gaussian smearing of 0.2 eV, and energies are taken to zero width. It was relaxed on 3×3×1 k-points, and its energy is on 6×6×2. The DFT code's search for lower electronic states ran on each final structure, on the coarser mesh, and included magnetic ones. PBEsol and RPBE repeated the main sites as single points on r²SCAN's structures, at 360 and 360 eV. The structures were scaled by 0.986 for PBEsol and 1.007 for RPBE, which brings the pure host to that functional's own volume. There is no spin–orbit coupling, and no vibration or temperature. Neighbours are listed out to 3.89 Å, or to 1.22 times the nearest one's distance if that is more.", "known_errors": "No segregation energy has been checked directly. The changes that they imply in an intrinsic fault's energy missed their check against four measured alloys of Cu and Ag, with 5 to 10% of solute: all fell, as measured, but the median error was 75% (8 mJ/m²), and the three of Cu fell too far. Wider or longer cells, or denser k-meshes, moved the energies of ten substitutional solutes in nonmagnetic elemental metals by 0.005 eV (5%) on average, and at most by 0.02. Larger cells weren't tried in compounds. A search with three times the starts and no symmetry changed one of 13 cases drawn at random, none of them an interstitial, by over 0.01 eV. That was Ni in TiN, by 0.06, which can leave its site in several directions. A metal's expansion is an estimate, corrected by the finer mesh's stress and a guessed stiffness, and can differ by 0.05 Å from its relaxed structure's.", "segregation_energy_on_the_site_nearest_the_fault's_middle_eV": {"r2SCAN": -0.066, "PBEsol": 0.013, "RPBE": -0.012}, "agreement": "The methods disagree on the sign. They span 0.079, or 260% of their mean size.", "lowest_site_near_the_fault": {"height_ang": -3.88, "segregation_energy_eV": {"r2SCAN": -0.124, "PBEsol": -0.079, "RPBE": -0.087}}, "sites": [{"height_ang": -1.29, "segregation_energy_eV": {"r2SCAN": -0.066, "PBEsol": 0.013, "RPBE": -0.012}, "r2SCAN": {"without_the_guest": {"stacking": "cubic", "neighbours_ang": "6 Zr at 3.195, 6 Zr at 3.245"}, "neighbours_ang": "2 Zr at 3.143, 3 Zr at 3.148, 1 Zr at 3.156, 4 Zr at 3.195, 2 Zr at 3.197", "move_off_the_site_ang": 0.01, "moment_muB": 4.02, "segregation_on_the_coarser_mesh_eV": -0.106}}, {"height_ang": -3.88, "segregation_energy_eV": {"r2SCAN": -0.124, "PBEsol": -0.079, "RPBE": -0.087}, "r2SCAN": {"without_the_guest": {"stacking": "hexagonal", "neighbours_ang": "6 Zr at 3.195, 6 Zr at 3.245"}, "neighbours_ang": "3 Zr at 3.116, 3 Zr at 3.138, 6 Zr at 3.218", "move_off_the_site_ang": 0.01, "moment_muB": 4.03, "segregation_on_the_coarser_mesh_eV": -0.152}}, {"height_ang": -9.04, "segregation_energy_eV": {"r2SCAN": 0.008}, "r2SCAN": {"without_the_guest": {"stacking": "hexagonal", "neighbours_ang": "6 Zr at 3.185, 6 Zr at 3.245"}, "neighbours_ang": "3 Zr at 3.123, 3 Zr at 3.129, 6 Zr at 3.206", "move_off_the_site_ang": 0.0, "moment_muB": 4.03, "segregation_on_the_coarser_mesh_eV": 0.001}}, {"height_ang": -11.62, "role": "the reference", "stands_at_eV": 0.0, "r2SCAN": {"without_the_guest": {"stacking": "hexagonal", "neighbours_ang": "6 Zr at 3.187, 6 Zr at 3.245"}, "neighbours_ang": "6 Zr at 3.129, 6 Zr at 3.206", "move_off_the_site_ang": 0.0, "moment_muB": 4.04}}], "change_in_the_fault's_energy_for_each_percent_of_those_sites_mJ_per_m2": {"about": "It's an estimate for dilute guests spread at random, with no segregation. One part sums the energies on the 4 atomic planes of Zr nearest the fault, and is uncertain by about 0.6, from the reference alone. The other is from the clean fault's energies in the DFT code under biaxial strains of ±2%, as each per cent changes the lattice by −0.108%, taken as alike along all axes.", "r2SCAN": -7.6, "its_parts": {"from_the_sites": -6.7, "from_the_lattice": -0.9}}, "relaxation_volume_at_the_reference_from_the_cell's_pressure_r2SCAN_ang3": -7.7, "clean_fault_r2SCAN": {"energy_mJ_per_m2": 286, "expansion_along_the_normal_ang": 0.04, "volume_for_each_site_ang3": 23.54}, "perfect_crystal_r2SCAN": {"space_group": "P6_3/mmc (194)", "unstrained_cell_to_which_the_indices_refer": {"a_ang": 3.245, "b_ang": 3.245, "c_ang": 5.155, "alpha": 90.0, "beta": 90.0, "gamma": 120.0}, "bulk_modulus_at_fixed_shape_and_sites_GPa": 95}, "structures_r2SCAN": {"about": "The atoms are those nearest the guest, in Å from it, with z along the fault's normal.", "cell_ang": [[9.734, -5.62, 0.0], [0.0, 11.24, 0.0], [-1.622, -0.937, 25.819]], "at_a_height_of_-1.29_ang": ["Mn 0.000 0.000 0.000", "Zr -1.590 0.929 2.545", "Zr 0.010 -1.844 2.547", "Zr 1.580 -0.915 -2.564", "Zr -0.003 1.824 -2.564", "Zr -1.583 -0.915 -2.563", "Zr 1.615 0.930 2.547", "Zr 1.592 2.766 -0.011", "Zr 3.194 -0.004 -0.011", "Zr -1.600 -2.767 -0.010", "Zr -3.196 -0.003 -0.009", "Zr 1.598 -2.769 -0.011", "Zr -1.598 2.770 -0.011", "Zr -3.259 -1.883 2.594", "Zr 3.265 1.884 -2.610", "Zr 3.281 -1.883 2.593", "Zr 0.011 3.780 2.596", "Zr -3.267 1.883 -2.611", "Zr -0.001 -3.772 -2.612", "Zr 0.002 -0.001 -5.150", "Zr -1.609 -0.929 5.154", "Zr 0.011 1.872 5.153", "Zr 1.629 -0.930 5.153", "Zr -1.616 -4.661 2.566", "Zr -4.844 0.928 2.569", "Zr -3.216 3.748 2.567", "Zr 1.640 -4.661 2.567", "Zr 1.613 4.666 -2.583", "Zr 4.849 -0.939 -2.583", "Zr -1.616 4.668 -2.583"], "at_the_reference": ["Mn 0.000 0.000 0.000", "Zr -1.592 -0.919 -2.532", "Zr 1.591 -0.920 2.532", "Zr 1.591 -0.919 -2.532", "Zr -0.001 1.838 2.532", "Zr 0.000 1.838 -2.532", "Zr -1.593 -0.920 2.532", "Zr 1.632 2.759 -0.002", "Zr 3.206 0.034 -0.002", "Zr -1.573 -2.793 -0.002", "Zr -3.206 0.034 -0.002", "Zr 1.574 -2.794 -0.002", "Zr -1.633 2.760 -0.002", "Zr 3.262 1.883 2.587", "Zr 3.262 1.884 -2.587", "Zr -0.001 -3.768 2.586", "Zr 0.000 -3.767 -2.587", "Zr -3.263 1.883 2.586", "Zr -3.263 1.884 -2.587", "Zr -0.002 -0.001 5.098", "Zr 0.002 0.001 -5.106", "Zr 3.222 -3.736 -2.569", "Zr 4.847 -0.923 -2.568", "Zr -1.625 4.659 -2.569", "Zr 1.624 4.659 -2.568", "Zr -4.848 -0.924 2.568", "Zr -3.224 -3.736 2.568", "Zr 3.221 -3.737 2.570", "Zr -1.625 4.658 2.570", "Zr -0.001 5.599 -0.002"]}, "run_times": ["r²SCAN relaxation of the perfect crystal, in the DFT code (2 atoms): 15 s on 8 vCPUs (AMD EPYC).", "r²SCAN relaxation of a fault, with single points of it and of the perfect crystal, in the DFT code (10 atoms): 122 s on 16 vCPUs (AMD EPYC).", "a search of a guest's sites and forms on the learned potential PET-MAD (120 atoms): 39 s on 16 vCPUs (AMD EPYC).", "r²SCAN runs of the wide cell without a guest, in the DFT code, 2 runs (120 atoms): 181 to 317 s each on 16 vCPUs (AMD EPYC 9755).", "r²SCAN relaxation and single point of a guest at one site, in the DFT code (120 atoms): 1,531 s on 32 vCPUs (AMD EPYC 9755).", "r²SCAN relaxation and single point of a guest at one site, in the DFT code, 7 runs (120 atoms): 70 to 99 s each on one H100.", "PBEsol search for the perfect crystal's volume, in the DFT code (2 atoms): 27 s on 8 vCPUs (Intel Xeon).", "PBEsol single points on r²SCAN's structures, in the DFT code, 2 runs (120 atoms): 1,174 to 1,469 s each on 16 vCPUs (Intel Xeon).", "PBEsol single points on r²SCAN's structures, in the DFT code (120 atoms): 32 s on one H100.", "RPBE search for the perfect crystal's volume, in the DFT code (2 atoms): 25 s on 8 vCPUs (Intel Xeon).", "RPBE single points on r²SCAN's structures, in the DFT code, 2 runs (120 atoms): 978 to 1,993 s each on 16 vCPUs (Intel Xeon, Intel Xeon Platinum 8259CL).", "RPBE single points on r²SCAN's structures, in the DFT code (120 atoms): 36 s on one H100."]}